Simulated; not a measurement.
{"formula": "Rb2AlU3O12", "space_group": "R-3m", "property": "relaxed structure and formation energy", "method": {"name": "r²SCAN", "program": "dft", "known_error": "On compounds of Pa to Cm in our tests, with or without rVV10, it missed over 50 measured formation enthalpies by 0.07 to 0.08 eV per atom and 147 volumes by 2.2% on average. Its competing phases and elements may have used any of our builds. Put on one zero, their energies agreed within 0.13 meV per atom in nine of ten, but about one magnetic run in fifty ended in another state."}, "notes": ["A learned potential took the relaxation's first steps, and DFT finished it. No distortion of lower symmetry was looked for, except any that an order of spins or orbitals brings, so the crystal may be unstable against one.", "The values with spin–orbit coupling rest on a further run, with no atom moved. All the others leave it out. With Pa to Cm we haven't tested the coupling's effect on the formation energy against measurement, and it can differ much between functionals and between programs.", "The hull is built from a list of measured and predicted phases of these elements, in the same method. Most of those were relaxed by a learned potential and then loosely by DFT, which in a few left the potential's cell as it was.", "In our tests the cohesive energies of Th to Cm missed by up to 1 eV per atom.", "The states at the Fermi level are averaged over about 0.1 eV.", "A label such as O1 counts that element's sites, in the structure's order.", "The formation energy is relative to bcc Rb, fcc Al, α-U and O₂ molecules.", "Our list of phases has no other structure of this formula, so none was compared.", "Uranium has no stable isotope, so this crystal is radioactive."], "caution": "Some of these results are doubtful; see the notes after them.", "values": {"formation_energy_eV_per_atom": -2.959, "energy_above_hull_meV_per_atom": 94, "cohesive_energy_eV_per_atom": 6.05, "band_gap_eV": 0.0, "states_at_fermi_level_per_eV_per_atom": 0.48, "unenhanced_sommerfeld_coefficient_mJ_per_K2_per_mol_of_atoms": 1.13, "density_g_per_cm3": 5.95, "volume_Å3_per_atom": 17.12, "magnetic_order": "none", "formation_energy_with_spin_orbit_eV_per_atom": -3.018, "band_gap_with_spin_orbit_eV": 0.0, "states_at_fermi_level_with_spin_orbit_per_eV_per_atom": 0.38, "dimensions_of_bonding": 3, "is_polar": false, "nearest_neighbours_Å": {"Al–O": 1.89, "U–O": 1.94, "Rb–O": 3.29}, "neighbours": {"Rb": "9 O (3 at 3.29 and 6 at 3.41 Å) [9 more O at 3.96 to 4.03 Å]", "Al": "6 O at 1.89 Å [AlO₆ octahedron]", "U": "6 O (2 at 1.94 and 4 at 2.13 Å) [UO₆ octahedron]", "O1": "1 Al at 1.89 Å, 1 U at 1.94 Å and 1 Rb at 3.41 Å", "O2": "2 U at 2.13 Å (135° apart) and 2 Rb at 3.29 and 3.41 Å"}, "shortest_distances_of_other_pairs_Å": {"Al–U": 3.66, "U–U": 3.94}, "lowest_mixture_of_other_formulas": [{"formula": "Rb2U2O7", "space_group": "Imma", "share_of_atoms": 0.611, "formation_energy_eV_per_atom": -3.064, "structure_is_by_analogy": true}, {"formula": "UO3", "space_group": "I4/mmm", "share_of_atoms": 0.222, "formation_energy_eV_per_atom": -3.24, "structure_is_from": "our own calculations"}, {"formula": "Al2O3", "space_group": "R-3c", "share_of_atoms": 0.139, "formation_energy_eV_per_atom": -3.308, "structure_is_from": "the Materials Project"}, {"formula": "O2", "space_group": "C2/m", "share_of_atoms": 0.028, "formation_energy_eV_per_atom": -0.028, "structure_is_from": "the Materials Project"}], "energy_above_that_mixture_meV_per_atom": 94}, "structure": {"cell": {"a": 7.886, "c": 17.167}, "sites": [["Rb", "6c", 0, 0, 0.3691], ["Al", "3a", 0, 0, 0], ["U", "9d", 0.5, 0, 0.5], ["O", "18h", 0.1151, 0.8849, 0.9388], ["O", "18h", 0.1275, 0.8725, 0.1981]], "relaxed_in": "r²SCAN", "before_relaxation": {"source": "a calculated one from the Alexandria database", "space_group": "R-3m", "cell": {"a": 7.917, "c": 17.444}, "sites": [["Rb", "6c", 0, 0, 0.3711], ["Al", "3a", 0, 0, 0], ["U", "9d", 0.5, 0, 0.5], ["O", "18h", 0.1157, 0.8843, 0.9388], ["O", "18h", 0.1284, 0.8716, 0.1969]]}}, "notes_on_the_results": {"notes": ["Through its 6 O, Al shares corners with 6 U. Through its 6 O, U shares corners with 2 Al and 4 U (U–O–U 135°). That count leaves out Rb.", "The Rb₂U₂O₇ in the mixture lies 12 meV per atom below a measured form, which is in space group P2_1/c (COD 1529012).", "No moments survive from a start with parallel spins.", "Its Fermi level lies about 0.2 eV below a gap of about 2.0 eV, with 1 hole between them for every 18 atoms.", "By the formula's charges, its anions' p bands have holes, which r²SCAN tends to spread too far. A real crystal would probably trap those, on single anions or between two, and so have a gap."]}, "run_times": {"relaxation_and_ground_state": ["The learned potential PET-OMat, first guess at the structure, which DFT may not use (18 atoms): 12 s on 4 vCPUs (AMD EPYC).", "r²SCAN single point, 3 runs (18 atoms): from 11 s (4×4×4 k-mesh, light settings) to 26 s (50 k-points, spin-polarised) on 4 vCPUs (Intel Xeon), summing to 59 s.", "r²SCAN single point (18 atoms, 7×7×7 k-mesh): 5 s on 16 vCPUs (AMD EPYC).", "r²SCAN relaxation (18 atoms, 5×5×5 k-mesh, 6 steps): 38 s on 16 vCPUs (Intel Xeon).", "r²SCAN single point with band energies (18 atoms, 175 k-points, bands at 101 k-points): 7 s on 16 vCPUs (AMD EPYC).", "r²SCAN single point with density of states (18 atoms, 4×4×4 k-mesh, 8×8×8 k-mesh for the density of states): 16 s on 16 vCPUs (Intel Xeon).", "r²SCAN+SOC single point with density of states (18 atoms, 4×4×4 k-mesh, 8×8×8 k-mesh for the density of states): 28 s on 16 vCPUs (Intel Xeon).", "Together these used 30 vCPU-minutes."]}}